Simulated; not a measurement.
{"formula": "Rb4CoSi2O7", "space_group": "P-1", "property": "relaxed structure and formation energy", "method": {"name": "r²SCAN+U (U = 2.3 eV on Co)", "program": "dft", "known_error": "On oxides and halides with a U in our tests, it missed measured formation enthalpies by 0.03 eV per atom and volumes by 1% on average. Its competing phases and elements may have used any of our builds. Put on one zero, their energies agreed within 0.13 meV per atom in nine of ten, but about one magnetic run in fifty ended in another state."}, "notes": ["A learned potential took the relaxation's first steps, and DFT finished it. No distortion of lower symmetry was looked for, except any that an order of spins or orbitals brings, so the crystal may be unstable against one.", "The hull is built from a list of measured and predicted phases of these elements, in the same method. Most of those were relaxed by a learned potential and then loosely by DFT, which in a few left the potential's cell as it was.", "The energies of the metals with a U, and of O₂, F₂ and Cl₂, each have a shift that is fitted to measured formation enthalpies.", "A label such as Rb1 counts that element's sites, in the structure's order.", "The formation energy is relative to bcc Rb, Co's fitted energy, diamond Si and O₂'s fitted energy.", "Our list of phases has no other structure of this formula, so none was compared.", "In our tests on oxides, the gap in r²SCAN with a U missed measured ones by 0.5 eV on average, and was about as often too wide as too narrow.", "r²SCAN+U can choose the wrong magnetic order, or give one to a crystal that really has none."], "caution": "Some of these results are doubtful; see the notes after them.", "structure": {"cell": {"a": 6.336, "b": 7.066, "c": 7.141, "alpha": 113.85, "beta": 100.72, "gamma": 107.23}, "sites": [["Rb", "2i", 0.1824, 0.4273, 0.7806], ["Rb", "2i", 0.4238, 0.9543, 0.7179], ["Co", "1a", 0, 0, 0], ["Si", "2i", 0.2847, 0.4222, 0.2766], ["O", "1h", 0.5, 0.5, 0.5], ["O", "2i", 0.032, 0.2643, 0.2733], ["O", "2i", 0.2933, 0.6433, 0.2613], ["O", "2i", 0.3171, 0.232, 0.0673]], "relaxed_in": "r²SCAN+U (U = 2.3 eV on Co)", "before_relaxation": {"source": "a calculated one from the Open Quantum Materials Database", "space_group": "P-1", "cell": {"a": 6.267, "b": 7.065, "c": 7.123, "alpha": 114.07, "beta": 100.39, "gamma": 107.45}, "sites": [["Rb", "2i", 0.1793, 0.4185, 0.7771], ["Rb", "2i", 0.4315, 0.9547, 0.7211], ["Co", "1a", 0, 0, 0], ["Si", "2i", 0.2829, 0.4237, 0.2752], ["O", "1h", 0.5, 0.5, 0.5], ["O", "2i", 0.0246, 0.2635, 0.271], ["O", "2i", 0.2954, 0.6492, 0.2636], ["O", "2i", 0.3186, 0.2336, 0.0638]]}}, "values": {"formation_energy_eV_per_atom": -2.354, "energy_above_hull_meV_per_atom": 26, "band_gap_eV": 2.61, "gap_is_direct": false, "least_direct_gap_eV": 2.92, "density_g_per_cm3": 3.61, "volume_Å3_per_atom": 18.69, "magnetic_order": "ferromagnetic", "kind_of_order_is_decided_in_this_method": false, "net_moment_μB_per_formula_unit": 3.0, "dimensions_of_bonding": 3, "is_polar": false, "nearest_neighbours_Å": {"Si–O": 1.6, "Co–O": 2.0, "Rb–O": 2.8}, "neighbours": {"Rb1": "8 O at 2.84 to 3.55 Å and 3 Si (1 at 3.38, 1 at 3.44 and 1 at 3.50 Å)", "Rb2": "6 O at 2.80 to 3.18 Å", "Co": "4 O at 2.00 Å [CoO₄ square, angles 79 to 101°]", "Si": "4 O (1 at 1.60, 2 at 1.65 and 1 at 1.66 Å) [SiO₄ tetrahedron, angles 100 to 116°]", "O1": "2 Si at 1.66 Å (180° apart) and 4 Rb (2 at 3.17 and 2 at 3.18 Å)", "O2": "1 Si at 1.65 Å, 1 Co at 2.00 Å (Si–O–Co 90°) and 3 Rb (1 at 2.87, 1 at 3.00 and 1 at 3.17 Å)", "O3": "1 Si at 1.60 Å and 5 Rb (4 at 2.80 to 2.97 and 1 at 3.55 Å)", "O4": "1 Si at 1.65 Å, 1 Co at 2.00 Å (Si–O–Co 90°) and 4 Rb at 2.83 to 3.03 Å"}, "shortest_distances_of_other_pairs_Å": {"Co–Si": 2.6, "Si–Si": 3.31, "Rb–Co": 3.66, "Rb–Rb": 3.66}, "lowest_mixture_of_other_formulas": [{"formula": "Rb2SiO3", "space_group": "P2_1/c", "share_of_atoms": 0.857, "formation_energy_eV_per_atom": -2.572, "structure_is_from": "the Materials Project"}, {"formula": "CoO", "space_group": "P6_3mc", "share_of_atoms": 0.143, "formation_energy_eV_per_atom": -1.233, "structure_is_from": "the Materials Project"}], "energy_above_that_mixture_meV_per_atom": 26}, "notes_on_the_results": {"notes": ["Another state ties with parallel spins, which are shown by convention.", "The lowest orders that were compared lie within 1 meV per magnetic atom of each other, so in this method the crystal would order only below about 10 K, if at all, unless other pairs of spins couple more strongly.", "Through its 4 O, Co shares edges with 2 Si. Through its 4 O, Si shares an edge with 1 Co, and a corner with 1 Si (Si–O–Si 180°). That count leaves out Rb.", "The CoO in the mixture lies 4 meV per atom below its usual form, which is in space group Fm-3m (COD 1533087).", "The magnetic order is undecided, since the lowest states are too close to rank with confidence.", "The gap depends on the order: in r²SCAN+U and on the same k-points, another state, with opposed spins and no net moment, has a gap that is 0.08 eV wider.", "Occupations of the d shells' natural orbitals, out of 1 for each spin, with U = 2.3 eV on Co: Co, majority 1.00 × 3, 0.99, 0.97 and minority 0.99, 0.94, 0.21, 0.07, 0.06.", "The electrons with a U may settle in several states, and this is the lowest that a search found in this cell.", "The band gap runs from the top of the valence bands at the zone-boundary point k = (0, 0, 0.5) in the majority spin to the bottom of the conduction bands at Γ in the other. The least direct gap within one spin lies at Γ. Here k is in the reciprocal axes of the conventional cell."]}, "run_times": {"relaxation_and_ground_state": ["The learned potential PET-OMat, first guess at the structure, which DFT may not use (14 atoms): 11 s on 4 vCPUs (AMD EPYC).", "r²SCAN+U single point, 17 runs (spin-polarised): from 10 s (14 atoms, 48 k-points, light settings) to 83 s (28 atoms, 90 k-points) on 16 vCPUs, summing to 7.4 min.", "r²SCAN+U single point, 3 runs (14 atoms, light settings): from 19 s (48 k-points) to 28 s (3×3×3 k-mesh, spin-polarised) on 4 vCPUs (Intel Xeon), summing to 66 s.", "r²SCAN+U search for the lowest filling of the orbitals, 3 runs (14 atoms, 12 k-points, spin-polarised, light settings): 33 s to 2.6 min each on 4 vCPUs (Intel Xeon), summing to 4.9 min.", "r²SCAN+U relaxation, 2 runs (14 atoms, 48 k-points, spin-polarised): 35 s (5 steps) and 36 s (6 steps) on 16 vCPUs (Intel Xeon).", "r²SCAN+U single point with band energies, 2 runs (14 atoms, 180 k-points, spin-polarised): 31 s (bands at 29 k-points) and 34 s (bands at 142 k-points) on 16 vCPUs (Intel Xeon).", "Together these used 3.0 vCPU-hours."]}}